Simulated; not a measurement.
{"formula": "Na3LiMo2O6", "space_group": "P-1", "property": "refractive index and optical absorption", "method": {"name": "r²SCAN+U by independent particles, moved to HSE06's gap, without excitons, local fields, phonons or spin–orbit coupling", "program": "dft", "known_error": "We have no test on magnets, and in our tests on 54 other crystals with direct gaps over 1.2 eV, it missed the refractive index measured below the gap by 3% on average."}, "notes": ["In a magnet one shift for all transitions is crude, and those within an ion's own shell, which colour many such crystals, are missing.", "The onsets share the error of HSE06's gap. In our one test on a magnet of a 4d or 5d metal HSE06's gap was about 2 eV wider than the measured one, and in 44 magnetic insulators of 3d metals it missed by 0.7 eV on average.", "Coordinates of k are in the reciprocal axes of the conventional cell.", "The remaining notes are on the crystal's structure and ground state.", "The gap in r²SCAN+U may be too narrow, but a U on Mo or W can also open a gap in a crystal that is really a metal.", "r²SCAN+U can choose the wrong magnetic order, or give one to a crystal that really has none.", "With a U, an order of the d orbitals can distort a crystal far more than it really does."], "caution": "Some of these results are doubtful; see the notes after them.", "values": {"refractive_index_at_long_wavelengths": 2.06, "electronic_permittivity": 4.26, "refractive_index_at_589_nm": 2.19, "refractive_index_at_589_nm_by_polarisation": {"at 43° from c": 1.97, "at 53° from c": 2.22, "at 30° from a": 2.37}, "birefringence_at_long_wavelengths": 0.232, "birefringence_at_589_nm": 0.396, "abbe_number": null, "onset_of_direct_absorption_at_1_per_μm_eV": 2.16, "onset_above_band_gap_eV": 0.3, "onset_of_direct_absorption_at_10_per_μm_eV": 3.9, "direct_absorption_at_589_nm_per_μm": 0.68, "efficiency_of_an_ideal_solar_cell_0.5_μm_thick_by_direct_absorption_percent": 11.3}, "structure": {"cell": {"a": 5.318, "b": 5.32, "c": 5.635, "alpha": 81.05, "beta": 71.76, "gamma": 61.3}, "sites": [["Na", "1a", 0, 0, 0], ["Na", "2i", 0.3378, 0.3186, 0.0065], ["Li", "1f", 0.5, 0, 0.5], ["Mo", "2i", 0.1733, 0.6712, 0.5003], ["O", "2i", 0.0817, 0.3514, 0.6995], ["O", "2i", 0.2256, 0.9889, 0.2881], ["O", "2i", 0.417, 0.6533, 0.7138]], "relaxed_in": "r²SCAN+U (U = 2.7 eV on Mo)", "starting_structure": "a calculated one from the Alexandria database"}, "ground_state": {"method": "r²SCAN+U", "program": "dft", "energy_above_hull_meV_per_atom": 6, "magnetic_order": "antiferromagnetic"}, "notes_on_the_results": {"notes": ["Every transition is moved up by 0.16 eV, which makes the least direct gap 1.95 eV, as in HSE06. The band gap in HSE06 is 1.86 eV, and without phonons nothing is absorbed between the two.", "The transition across r²SCAN+U's least direct gap, at the zone-boundary point k = (0.5, 0.5, 0), is weak: its Kane energy 2|p|²/m is 0.01 eV, as a mean over polarisations. No transition at that point up to 3.0 eV higher has a mean Kane energy of 1 eV.", "Some polarisation reaches 1 per μm at 2.10 eV, but from 2.57 to 3.16 eV none does, and only at 3.85 eV do they all. The first polarisation lies at 29° from b and the last perpendicular to the ab plane, 86° apart. In between, the strongest absorption falls back to 0.00 per μm, at 2.76 eV.", "Up to 9 eV, the mean ε₂, smoothed by 0.1 eV, has 6 peaks, of which the lowest in energy and the most prominent are 0.53 at 2.4 eV, 3.4 at 4.2 eV, 4.0 at 6.0 eV and 6.4 at 8.6 eV.", "Light of 589 nm lies above the direct gap, so the index there is the real part of a complex one, which we haven't tested and which can change fast with the wavelength. The mean index doesn't rise from 656 nm to 486, where it is 2.16 and 2.08, so it has no Abbe number.", "Sunlight (AM1.5G) offers 18.0 mA/cm² above the band gap of 1.86 eV, of which a film 500 nm thick on a mirror, with no reflection at its front, absorbs 8.0 by direct transitions. With only the radiative loss of a perfect absorber with that gap, a film's efficiency would be 11.3%.", "A weaker band lies below the main absorption, and the onset at 1 per μm may be either's.", "HSE06 can hold up moments and open a false gap in a compound of a 4d or 5d metal that is really a metal, as many ruthenates and molybdates are.", "The remaining notes are on the crystal's structure and ground state.", "The crystal's relaxation began in space group C2/m with 12 atoms in the primitive cell, and didn't keep that symmetry.", "Against the structure on which the magnetic orders were first compared, the lowest one's relaxation strains the crystal by up to 1.4%.", "A U works against bonds between atoms of Mo or W, and favours moments in their place. In this crystal, atoms of Mo or W have moments, and their polyhedra share edges or faces. Not all such neighbours really bond. But if these do, their moments, their couplings and the gap may be false, and a form with shorter bonds may be more stable. An oxide may also seem much more stable than it is: of 36 with such moments, the U lowered the energy above the hull in 28, and by over 100 meV per atom in 11."]}, "run_times": {"this_property": ["HSE06 single point with band energies, 2 runs (12 atoms, 4×4×4 k-mesh, bands at 1 k-point, spin-polarised): 46 to 79 s each on 16 vCPUs (Intel Xeon).", "PBEsol+U single point, 2 runs (12 atoms, 3×3×3 k-mesh, spin-polarised): 34 to 49 s each on 4 vCPUs (Intel Xeon).", "PBEsol+U search for the lowest filling of the orbitals (12 atoms, 3×3×3 k-mesh, spin-polarised, light settings): 3.0 min on 4 vCPUs (Intel Xeon).", "r²SCAN+U single point with independent-particle optics (12 atoms, 7×7×7 k-mesh, 89 bands, k·p interpolation between the k-points, spin-polarised): 1.9 min on 16 vCPUs (Intel Xeon).", "r²SCAN+U single point with independent-particle optics (12 atoms, 7×7×7 k-mesh, 1 k-point for the optics, 27 empty bands, spin-polarised): 1.8 min on 16 vCPUs (Intel Xeon).", "Together these used 1.8 vCPU-hours."]}}